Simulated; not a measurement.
{"property": "adsorption energy", "adsorbate": "N2H4", "adsorbate_name": "hydrazine", "adsorbate_formula": "H4N2", "surface": "amorphous SiO₂ with 4.1 OH per nm²", "series": ["Adsorption of N2H4 on hydroxylated amorphous oxides, changing the oxide", "Adsorption of N2H4 on hydroxylated SiO₂, changing its form and face", "Adsorption of N2H4 on the metals, nitrides and oxides that meet in selective deposition, changing the surface", "Adsorption of N2H4 on amorphous SiO₂, changing how the surface is ended"], "definition": "The energy of the slab with one adsorbate, less those of the relaxed clean slab and the free adsorbate, so that a negative one means binding. It has no zero-point, thermal or spin–orbit term.", "method": "Plane-wave PAW DFT, with a dipole correction and Gaussian smearing of 0.01 eV, extrapolated to none. r²SCAN+rVV10 relaxed the slabs at a cutoff of 570 eV with the Γ point. rev-vdW-DF2, RPBE-D3, HSE06-D3 and ωB97M-V are self-consistent single points on those structures, at 510 eV (570 for ωB97M-V). D3 is the dftd3 library's, with zero damping for RPBE and Becke–Johnson damping for HSE06. The free adsorbate is in a box, at Γ. The DFT code's cutoffs are the middle of a smooth edge, and its single points have its search for lower electronic states. The slab's runs have no spin, and that with the adsorbate was tested for a magnetic state.", "slab": "The slab was cut from a glass that the learned potential PET-MAD-S 1.6 quenched from the melt, and that r²SCAN+rVV10 relaxed to zero stress. Its lower part is held, and the cut bonds there are capped with H or OH. That potential chose which silanols to condense, and annealed the top, and r²SCAN+rVV10 then chose among several forms. Its cell has 60 O, 29 Si and 12 H, and one adsorbate on one side, which is 0.69 per nm².", "search": "The learned potential PET-MAD with D3 proposed poses from 80 starts and 48 further moves. DFT took a few steps in 10 trials, and went on to relax 4. The search was for the whole molecule, and didn't look for its reactions, whose products may lie much lower. Starts were put in contact, so a barrier may lie between the gas and a structure here.", "known_errors": "Against 14 measured energies of small molecules on hydroxylated silica, r²SCAN+rVV10 failed our check. It missed them by 0.51 eV on average (95% of their mean), mostly binding too strongly, and changes between like cases by 0.30 eV (326%). The other methods' errors in the energies were 83% in rev-vdW-DF2, 78% in RPBE-D3, 101% in HSE06-D3 and 93% in ωB97M-V. All but one of those cases set a powder against the best site of a small patch of glass, which has deep hollows and strained Si. They leave out additions across a Si–O bond, by a rule made after the first results. On quartz, the one crystal, r²SCAN+rVV10's error was 5%. In 76 adsorptions of molecules on silicon and, less often, its oxide and nitride, mostly weak ones, the mean differences from our values corrected to CCSD(T) were 8% (0.05 eV) for r²SCAN+rVV10, 10% for rev-vdW-DF2, 12% for ωB97M-V, 15% for RPBE-D3 and 17% for HSE06-D3. In 70 random cases, two searches that were at least as thorough as this one differed by over 0.05 eV in five (by up to 1.2 eV, or about 50%), and in a sixth only one of them found a minimum with the molecule whole. So a lower structure is missed in a few per cent or more. In 25 cases, 1.3 to 2 times the area moved the energy by 0.02 eV on average (1%), and 0.19 at most. In 27 cases on nine crystalline faces, a slab half as thick again moved it by 0.01 eV on average (1%) and 0.08 at most, but on rutile TiO₂(110) the thickness moved it by up to 0.3 eV (12%). ", "notes": ["This is one patch of 1.5 nm² of one glass, whose sites differ from each other and from other patches'. It has strained small rings, and hollows about 5 Å deep.", "The energies here count from a higher, metastable form."], "adsorption_energy_eV": {"r²SCAN+rVV10": -1.14, "rev-vdW-DF2": -1.1, "RPBE-D3": -1.07, "HSE06-D3": -1.1, "ωB97M-V": -1.02}, "agreement": "The 5 functionals agree on the sign. They span 0.12 eV, or 11% of r²SCAN+rVV10's value.", "log10_of_the_desorption_rate_per_s": {"about": "Only an estimate, which takes the binding energy for the barrier. Its prefactor of 1e15 per second is assumed, and could be off by two or three powers of ten. Each 0.1 eV of error in the energy is about another, and r²SCAN+rVV10 mostly binds too strongly, so the true rate is probably higher, and may lie outside the range. A reaction may come first.", "150 °C": {"r²SCAN+rVV10": 1, "range_over_the_functionals": [1, 3]}, "300 °C": {"r²SCAN+rVV10": 5, "range_over_the_functionals": [5, 6]}}, "in_r²SCAN+rVV10": {"geometry": {"about": "A bond here is a distance within 0.4 Å of the sum of two covalent radii, or 0.3 Å with H.", "binding": "No atom of it is within bonding distance of the surface. It accepts 2 hydrogen bonds.", "hydrogen_bonds_ang": [{"surface O–H···N": 1.65}, {"surface O–H···N": 1.76}], "height_of_its_lowest_N_over_the_outermost_O_ang": -0.75, "its_most_changed_bonds_free_and_adsorbed_ang": {"N–H": [[1.011, 1.017], [1.011, 1.014], [1.015, 1.016], [1.015, 1.015]], "N–N": [[1.434, 1.435]]}, "largest_move_in_the_slab_but_for_H_ang": {"O": 0.29}, "shortest_distance_to_its_periodic_images_ang": 10.73}, "parts_of_the_energy_eV": {"straining_the_slab": 0.25, "straining_the_adsorbate": 0.0, "joining_the_two_in_those_shapes": -1.39}, "rVV10's_term_within_the_whole_eV": -0.17, "bader_charges_e": {"net_on_the_adsorbate's_atoms": 0.13, "at_its_closest_bonds_before_and_after": {"surface H (which had bonds to 1 O)": [0.62, 0.63], "adsorbate N (which had bonds to 2 H and 1 N)": [-0.69, -0.73]}}, "dipole_of_the_free_adsorbate_debye": 1.91, "shift_of_the_vacuum_level_on_adsorption_eV": -0.13, "vibrations": {"about": "Harmonic and unscaled. The slab is fixed. Modes against the surface are rough, and those under 100 cm⁻¹ aren't listed.", "free_per_cm": [3555, 3549, 3451, 3439, 1686, 1671, 1332, 1302, 1119, 990, 799, 427], "adsorbed_per_cm": [3549, 3520, 3456, 3437, 1681, 1663, 1346, 1315, 1126, 1080, 912, 554, 392, 263, 237, 157, 128], "change_of_zero_point_energy_on_adsorption_eV": 0.1}, "structure": {"about": "In Å, from the slab's nearest atom, with z along the outward normal.", "cell_ang": [[12.048, 0.0, 0.0], [-0.184, 12.041, 0.0], [0.0, 0.0, 28.0]], "adsorbate": ["N 1.13 -1.20 -0.11", "N 0.96 -1.87 1.15", "H 2.08 -0.89 -0.26", "H 0.90 -1.87 -0.85", "H 0.74 -1.16 1.84", "H 1.80 -2.35 1.43"], "nearest_atoms_of_the_slab": ["H 0.00 0.00 0.00", "H -0.18 -3.12 0.68", "O -1.07 -2.76 -2.13", "O -0.69 0.71 0.20", "O -0.53 -3.91 0.20", "O 1.89 -0.01 -2.89", "O 2.15 -2.66 -3.31", "Si 1.51 -1.27 -3.88", "Si -1.50 -3.92 -1.07", "O -0.10 -1.31 -4.00", "Si -1.38 -2.23 -3.62", "Si 1.38 1.55 -2.82", "O -0.14 1.60 -2.25", "Si -0.66 2.03 -0.74", "Si 2.22 -4.30 -3.41", "O 0.72 -4.84 -3.19", "O 2.17 2.59 -1.84", "H -2.50 0.35 0.30"]}}, "orbital_levels_from_the_vacuum_eV": {"about": "A thin slab's edges differ from a thick crystal's, and may be those of either face. An empty level within 1.2 eV of the vacuum is left out.", "r²SCAN+rVV10": {"clean_slab_over_the_whole_zone": {"highest_filled": -8.15, "lowest_empty": -1.94}, "free_adsorbate": {"highest_filled": -6.03}, "with_the_adsorbate_on_the_mesh": {"highest_filled": -7.96, "lowest_empty": -1.81, "shares_of_those_on_the_adsorbate": [0.0, 0.08]}}, "HSE06": {"clean_slab_over_the_whole_zone": {"highest_filled": -9.09, "lowest_empty": -1.75}, "free_adsorbate": {"highest_filled": -6.9}, "with_the_adsorbate_on_the_mesh": {"highest_filled": -8.87, "lowest_empty": -1.61, "shares_of_those_on_the_adsorbate": [0.69, 0.13]}}}, "runs_below": "They are those on the slab with its adsorbate, and any that ran out of memory. The references' had like inputs, and are left out with their warnings. The first steps were stopped after six on purpose, which the DFT code can call a failure.", "run_times": ["search for poses with the learned potential PET-MAD-S 1.6.0 and D3 (107 atoms): 1,108 s on 16 vCPUs (AMD EPYC).", "r²SCAN+rVV10 first steps from several poses in the DFT code, 3 runs (107 atoms): 185 to 427 s each on 8 vCPUs (AMD EPYC, Intel Xeon).", "r²SCAN+rVV10 relaxation, 4 runs (107 atoms): 105 to 346 s each on 8 vCPUs (AMD EPYC).", "r²SCAN+rVV10 forces at displaced structures, for vibrations, in the DFT code (107 atoms): 1,063 s on 8 vCPUs (AMD EPYC).", "r²SCAN+rVV10 single point, 2 runs (107 atoms): 144 to 239 s each on 8 vCPUs (AMD EPYC).", "rev-vdW-DF2 and RPBE single points (107 atoms): 35 s on 8 vCPUs (AMD EPYC).", "HSE06 single point (107 atoms): 15 s on one H200.", "ωB97M-V single point (107 atoms): 15 s on one H200."]}